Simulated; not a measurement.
{"formula": "CsEuO2", "space_group": "P6_3/mmc", "property": "orbital make-up of the electronic states", "method": {"name": "r²SCAN, with Löwdin's projections of the states", "program": "our DFT code", "known_error": "In our tests on 61 crystals, our DFT code and VASP agreed within 0.05 eV on a centre and 1 point on a share nine times in ten, but another choice of orbitals often changes a share by 10 to 60% of itself, and typically moves a centre by 0.1 eV, or by 0.3 for an early metal's d and 0.7 for a metal's p."}, "notes": ["Our DFT code projects the states on free atoms' orbitals, made orthogonal by Löwdin's method, and our own script averages over energy, so counts and shares are approximate.", "A shell's centre is the mean energy of the middle 80% of its filled states, over all its element's atoms, and its marks are the means around their 10% and 90% points. Its count includes its share of the bonds, so a formally empty shell has one too.", "What a shell has below the lowest energy that is counted, as in the 2s bands of N, O and F, is left out, so its count can be short.", "Energies are from the valence-band top, and states are counted down to −12 eV, or −17 for Cs 5p. A shell may have gaps between its marks, so its centre is a mean and needn't be a level. Weight in a distant band can pull a mark far out, and the centre too.", "The shares of the highest filled and the lowest empty state are means over any states that are degenerate with them. Those within 0.3 eV can differ, since a flatter band nearby can outweigh that state.", "The rest of the states lies in shells that aren't named, such as most elements' outer s, or in no orbital, as between the atoms. Most metals' empty p shells aren't projected on, so their neighbours' counts and shares take in part of that weight.", "The empty d shell of Cs isn't projected on, so the other atoms' shares take in part of that weight.", "The d shell of Eu is wide enough to take in part of the neighbours' states, so its weight in the filled states can be too high.", "These states are calculated without spin–orbit coupling, which would split Cs 5p and Eu 4f.", "The remaining notes are on the crystal's structure and ground state.", "r²SCAN puts Eu's filled 4f levels too high, which narrows the gap of a compound of divalent Eu or closes it, and its volume can be 5% too small. It also binds trivalent Eu too weakly, by about 0.6 eV for each Eu atom beyond its usual error, in our test against measurement.", "Beside the open 4f shell of trivalent Ce, Eu or Yb, the gap in r²SCAN usually opens at the 4f levels, and was 4 to 8 times too narrow in our tests on five oxides.", "r²SCAN can choose the wrong magnetic order, or give one to a crystal that really has none."], "caution": "The crystal's structure or ground state is in some doubt; see the notes after the results.", "values": {"filled_shells": {"Cs 5p": {"electrons_per_atom": 5.9, "centre_eV": -8.95, "lower_mark_eV": -10.2, "upper_mark_eV": -8.0}, "Eu 5d": {"electrons_per_atom": 1.2, "centre_eV": -2.58, "lower_mark_eV": -4.7, "upper_mark_eV": -1.7}, "Eu 4f": {"electrons_per_atom": 6.2, "centre_eV": -1.15, "lower_mark_eV": -2.1, "upper_mark_eV": -0.5}, "O 2p": {"electrons_per_atom": 5.0, "centre_eV": -2.13, "lower_mark_eV": -3.0, "upper_mark_eV": -1.3}}, "shares_within_0.3_eV_of_the_valence_band_top_percent": {"Eu 4f": 57, "O 2p": 38, "Eu 5d": 2, "the rest": 3}, "shares_within_0.3_eV_of_the_conduction_band_bottom_percent": {"Eu 4f": 80, "O 2p": 17, "the rest": 3}, "shares_of_the_highest_filled_state_percent": {"Eu 4f": 51, "O 2p": 46, "the rest": 3}, "shares_of_the_lowest_empty_state_percent": {"Eu 4f": 88, "O 2p": 9, "the rest": 3}, "other_spins_edge_below_the_valence_band_top_eV": 1.3, "other_spins_edge_above_the_conduction_band_bottom_eV": 2.19, "top_and_bottom_have_opposite_spins": false}, "structure": {"cell": {"a": 3.626, "c": 13.587}, "sites": [["Cs", "2c", "1/3", "2/3", 0.25], ["Eu", "2a", 0, 0, 0], ["O", "4f", "1/3", "2/3", 0.5831]], "relaxed_in": "r²SCAN", "starting_structure": "a calculated one, made by putting other elements into a structure from the Materials Project or the Crystallography Open Database and relaxing it with the learned potential PET-OMat"}, "ground_state": {"method": "r²SCAN", "program": "our DFT code", "energy_above_hull_meV_per_atom": 0, "magnetic_order": "ferromagnetic", "kind_of_order_is_decided_in_this_method": false}, "notes_on_the_results": {"notes": ["The highest energy at which Cs 5p holds most of the states is −7.75 eV, and the next band begins 4.20 eV above that.", "The remaining notes are on the crystal's structure and ground state.", "Its Eu has a moment of about 6 μB, which marks it as trivalent, or nearly so. The real trivalent ion has no moment in its ground state, since its orbital moment, which is left out here, cancels its spin. r²SCAN also puts its one empty majority-spin 4f level at or just above the Fermi level, which closes any real gap or makes it far too narrow.", "The magnetic order is undecided, since the lowest states are too close to rank with confidence."]}, "run_times": {"this_property": ["Our DFT code, r²SCAN single point with density of states (8 atoms, 243 k-points, 1,296-point k-mesh for the density of states, spin-polarised): 18 s on 16 vCPUs (AMD EPYC)."]}}